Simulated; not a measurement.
{"formula": "SmMgPt", "space_group": "P-62m", "property": "plasma frequency and Fermi velocity", "method": {"name": "r²SCAN", "program": "Our DFT code and BoltzTraP2 26.3.1", "known_error": "In our tests on 28 metals, its plasma frequencies missed the measured ones by 13% in the median and were mostly too high, most of all in the magnets Fe and FeSn, at 1.7 and 2.6 times the measured."}, "notes": ["BoltzTraP2 interpolated the bands from 1472 irreducible k-points. The sums over the Fermi surface are at 300 K, without spin–orbit coupling. The plasma frequency is Drude's, unscreened. All electrons are taken to have one mean free path λ, which isn't calculated. Correlations that make electrons heavier are left out.", "The remaining notes are on the crystal's structure and ground state.", "Sm is calculated as trivalent, with its 4f electrons held in the core, so their moment and levels are left out. Its PAW file is pslibrary's, regenerated with an added f projector that was set by agreement with VASP.", "The ground state's values with spin–orbit coupling are our DFT code's without it, plus the changes that VASP finds in r²SCAN, since our DFT code can't add it with our PAW files that hold 4f electrons in the core."], "structure": {"cell": {"a": 7.466, "c": 4.092}, "sites": [["Sm", "3f", 0.4119, 0, 0], ["Mg", "3g", 0.7588, 0, 0.5], ["Pt", "1a", 0, 0, 0], ["Pt", "2d", "1/3", "2/3", 0.5]], "relaxed_in": "r²SCAN", "starting_structure": "a measured one from the Crystallography Open Database"}, "values": {"plasma_frequency_eV": 3.49, "rms_fermi_velocity_1e5_m_per_s": 3.47, "resistivity_times_mean_free_path_1e-16_ohm_m2": 15.5, "lowest_plasma_frequency_eV": 2.89, "highest_plasma_frequency_eV": 4.47, "resistivity_times_mean_free_path_along_best_axis_1e-16_ohm_m2": 9.94, "resistivity_times_mean_free_path_along_worst_axis_1e-16_ohm_m2": 21.5}, "ground_state": {"method": "r²SCAN", "program": "our DFT code", "energy_above_hull_meV_per_atom": 0, "magnetic_order_without_4f_moments": "none"}, "notes_on_the_results": {"notes": ["The plasma frequency is 2.89 eV in the ab plane and 4.47 along c, with a root mean square of 3.49. On their own k-mesh, these sums have 0.85 states per eV and atom at the Fermi level.", "The resistivity times λ is 21.5 × 10⁻¹⁶ Ω m² in the ab plane and 9.94 along c, with a harmonic mean of 15.5."]}, "run_times": {"this_property": ["Our DFT code, r²SCAN single point with band energies (9 atoms, 270 k-points, bands at 48 k-points): 26 s on 4 vCPUs (AMD EPYC).", "Our DFT code, r²SCAN single point with band energies, 8 runs (9 atoms, 270 k-points): from 15 s (bands at 108 k-points) to 51 s (bands at 1,472 k-points) on 16 vCPUs (AMD EPYC), summing to 3.4 min.", "BoltzTraP2, band interpolation and Boltzmann transport, 5 runs (9 atoms): from 4 s (6 bands, 48 irreducible k-points) to 26 s (7 bands, 1,472 irreducible k-points) on 4 vCPUs (AMD EPYC), summing to 50 s.", "Together these used 60 vCPU-minutes."]}}